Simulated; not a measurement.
{"material": "amorphous In₃₂Sn₂₈Zn₂₀Zr₂₀ oxide", "nominal_atomic_percent": {"In": 12.12, "O": 62.12, "Sn": 10.61, "Zn": 7.58, "Zr": 7.58}, "how_its_cells_were_made": "The learned potential PET-MAD-S 1.6 cooled 6 melts of about 100 atoms (starting temperature 3700 to 4200 K) at 81 to 92 K/ps, with its pressure corrected to DFT's, to 45% of their starting temperature, and then to 300 K in a few ps. VASP, in r²SCAN+rVV10 without spin, then relaxed each glass's atoms and volume at 0 K. Springs kept the hot anions from pairing. So fast a quench leaves more disorder than a real glass has, and the composition may really crystallise or unmix.", "cell": "Number 2 of 6. One cell's values scatter about the glass's.", "atoms_in_the_cell": {"In": 12, "O": 61, "Sn": 11, "Zn": 7, "Zr": 7}, "structure": {"method": "A learned potential's quench, last relaxed in r²SCAN+rVV10 by our DFT code.", "cubic_cell_side_angstrom": 10.843, "positions_angstrom": {"In": [[8.36, 6.68, 1.62], [2.33, 2.62, 1.99], [7.41, 4.94, 9.7], [2.69, 2.54, 8.03], [4.35, 7.62, 10.25], [2.04, 9.96, 1.68], [4.88, 8.51, 2.41], [8.28, 1.98, 4.57], [6.23, 2.19, 7.11], [2.51, 6.08, 2.1], [1.14, 1.19, 5.18], [10.25, 1.22, 1.88]], "O": [[6.32, 4.13, 0.6], [9.73, 7.75, 0.23], [6.01, 6.12, 6.59], [6.11, 10.28, 3.1], [8.81, 10.45, 2.43], [2.6, 7.09, 9.31], [5.02, 5.03, 4.21], [1.09, 1.27, 3.14], [0.04, 10.3, 0.74], [4.53, 6.67, 1.35], [9.38, 7.62, 3.2], [0.5, 2.7, 0.84], [2.77, 0.86, 0.88], [0.95, 9.31, 3.43], [5.45, 0.69, 8.39], [0.51, 8.75, 9.15], [9.43, 2.86, 3.09], [3.61, 4.19, 1.27], [0.35, 6.0, 8.44], [3.24, 4.5, 8.83], [2.63, 8.7, 7.09], [6.8, 7.59, 4.73], [10.4, 0.25, 8.62], [2.06, 4.47, 3.38], [3.29, 5.76, 6.38], [8.64, 9.16, 8.25], [0.49, 10.19, 6.13], [1.03, 7.24, 5.61], [8.03, 1.03, 7.8], [1.0, 5.37, 0.34], [2.89, 0.34, 8.3], [8.52, 1.87, 0.64], [5.72, 0.71, 0.31], [6.85, 2.01, 2.83], [3.8, 2.3, 3.68], [7.43, 5.14, 2.84], [6.07, 3.68, 8.69], [8.95, 4.84, 0.49], [3.51, 9.95, 3.18], [8.83, 5.88, 5.86], [8.23, 10.82, 5.01], [4.43, 8.84, 5.36], [3.79, 2.26, 9.85], [3.28, 7.36, 3.64], [1.95, 2.89, 6.06], [7.89, 10.14, 10.56], [4.46, 3.3, 6.62], [1.53, 7.79, 1.23], [6.41, 9.2, 7.1], [2.96, 0.07, 5.47], [4.99, 9.29, 9.16], [5.5, 0.65, 5.81], [5.35, 5.91, 9.56], [8.09, 6.46, 8.51], [0.68, 2.87, 8.8], [9.18, 3.84, 8.87], [7.38, 3.32, 5.79], [3.84, 9.29, 0.6], [10.02, 1.69, 6.11], [9.01, 8.55, 5.69], [6.97, 8.18, 1.99]], "Sn": [[4.78, 5.04, 7.65], [4.54, 3.97, 10.37], [7.94, 3.44, 1.81], [9.8, 2.09, 8.07], [4.57, 0.51, 4.1], [9.76, 9.61, 10.01], [7.22, 0.41, 1.49], [6.9, 10.23, 8.81], [1.91, 6.83, 7.39], [10.75, 3.98, 10.36], [0.8, 7.14, 10.29]], "Zn": [[5.4, 5.12, 2.28], [7.11, 5.07, 4.91], [4.84, 6.94, 5.01], [10.5, 8.74, 2.09], [1.36, 10.07, 7.97], [10.13, 6.99, 4.91], [9.56, 5.48, 7.57]], "Zr": [[3.33, 3.95, 4.85], [7.85, 9.06, 3.86], [4.39, 10.04, 7.0], [2.31, 8.86, 4.84], [7.55, 7.51, 6.82], [9.39, 10.33, 6.6], [4.07, 0.26, 10.23]]}}, "density": {"method": "The volume that VASP's r²SCAN+rVV10 gave after the learned potential's quench.", "known_error": "It was 4% from the measured density (root mean square) in 45 oxide glasses and dense films.", "g_per_cm3": 6.2}, "thermal_conductivity": {"method": "Calculated by the harmonic theory of Allen and Feldman, in r²SCAN+rVV10 without spin, by our plane-wave PAW DFT code. That relaxed the cell's atoms again at its volume, to 0.003 eV/Å, and found its force constants by perturbation theory, at 500 eV and Γ. They were interpolated to 4×4×4 wavevectors, with the long-ranged forces of the Born charges. A mode's diffusivity sums its couplings to the others by the heat flux, and we gave that sum's delta function a Gaussian's standard deviation of 1.1 meV, which is four spacings of the lower half of the modes. The modes have Bose–Einstein statistics, and the structure is frozen at every temperature. Anharmonicity, the long free paths of sound waves, any electrons' heat and a film's interfaces are left out.", "known_error": "It usually reads low, and it failed its check on films. For about 55 bulk oxide glasses at room temperature, it gave a median 0.8 of the measured value, and 0.65 to 1.1 for eight in ten. About a quarter of those were measured as diffusivities, which we multiplied by our own heat capacities. For 19 oxide and nitride films the median was 0.8 too, but that range was 0.5 to 1.6, and it predicted the changes between one laboratory's films no better than assuming none. In–Zn and In–Ga–Zn oxides read 0.45 to 0.75, and no oxide of Hf or Zr could be checked. Other temperatures are nearly unchecked, and the cold values can be much lower still, as Si₃N₄'s was at 100 K.", "at_300_k_w_per_m_k": 0.83, "along_x_y_and_z_at_300_k_w_per_m_k": [0.813, 0.831, 0.845], "by_temperature_w_per_m_k": {"100 K": 0.435, "150 K": 0.591, "200 K": 0.701, "250 K": 0.777, "300 K": 0.83, "400 K": 0.893, "500 K": 0.927, "600 K": 0.948}}, "dielectric_response": {"method": "Perturbation theory in r²SCAN+rVV10 by our DFT code, on a shifted 2×2×2 mesh, with the ions' part from the harmonic modes at Γ. One soft mode can dominate that part in a cell.", "known_error": "These weren't themselves checked against measurements. In 356 oxide cells both constants were a median 2% above those of a method in VASP, whose static constant erred by about 25% against measured oxides. That one was 1.6 to 1.8 times too high for five of nine films with much La or Zr, and only 0.4 to 0.6 of the four highest measured constants, those of Nb₂O₅, SrTa₂O₆, LaLuO₃ and a bismuth borate.", "electronic_dielectric_constant": 4.33, "static_dielectric_constant": 14.9, "mean_born_charges_e": {"In": 3.33, "O": -2.19, "Sn": 3.98, "Zn": 2.23, "Zr": 4.87}}, "run_times": ["r²SCAN+rVV10 relaxation, perturbation theory with a field and Allen–Feldman sums in our DFT code (98 atoms): 616 s on 16 vCPUs (AMD EPYC)."]}